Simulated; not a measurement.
{"formula": "Rb2SbBr5", "space_group": "I4mm", "property": "effective masses", "method": {"name": "r²SCAN+rVV10 without spin–orbit coupling or phonons, as the bare bands' conductivity masses, averaged over each edge's carriers at 300 K", "program": "The DFT code and BoltzTraP2 26.3.1", "known_error": "In our tests against HSE06 with spin–orbit coupling, r²SCAN's mean masses were 8% off for the electrons of 12 semiconductors and 13% off for the holes of nine, which were mostly too light."}, "notes": ["A carrier's mass is the harmonic mean over directions.", "The distance to the next band is the least at one k-point, among the states within 0.1 eV of the edge.", "Spin–orbit coupling on its heavy atoms can change the masses markedly.", "Values are capped at 50 mₑ. A heavier mass is only rough, and the interpolation's noise can make it far too light.", "Coordinates of k are in the reciprocal axes of the conventional cell.", "The remaining notes are on the crystal's structure and ground state.", "The gap of a halide in r²SCAN+rVV10 is typically 25 to 35% too narrow, by our tests."], "values": {"electron_mass_mₑ": 0.88, "electron_masses_by_direction_mₑ": {"in the ab plane": 0.9, "along c": 0.84}, "electron_density_of_states_mass_mₑ": 1.2, "effective_density_of_conduction_states_at_300_K_per_cm3": 3.3e+19, "conduction_bottom_at": "Γ", "distance_to_the_next_conduction_band_eV": 0.71, "hole_mass_mₑ": 1.8, "hole_masses_by_direction_mₑ": {"in the ab plane": 1.2, "along c": "over 50"}, "hole_density_of_states_mass_mₑ": 4.7, "effective_density_of_valence_states_at_300_K_per_cm3": 2.6e+20, "valence_top_at": "zone-boundary point k = (0.5, 0.5, 0.5)", "distance_to_the_next_valence_band_eV": 0.4}, "structure": {"cell": {"a": 7.918, "c": 9.266}, "sites": [["Rb", "4b", 0, 0.5, 0], ["Sb", "2a", 0, 0, 0.2363], ["Br", "2a", 0, 0, 0.5075], ["Br", "8c", 0.2484, 0.2484, 0.2516]], "relaxed_in": "r²SCAN+rVV10", "starting_structure": "a calculated one from the Alexandria database"}, "ground_state": {"method": "r²SCAN+rVV10", "program": "dft", "energy_above_hull_meV_per_atom": 27, "magnetic_order": "none"}, "notes_on_the_results": {"notes": ["Holes, whose edge lies at the zone-boundary point k = (0.5, 0.5, 0.5): 1.20 mₑ in the ab plane and 210 along c, with a harmonic mean of 1.80. Their density-of-states mass, with all bands and valleys, is 4.72 mₑ. At the edge's own wavevector, the next band lies 0.83 eV lower. Among the states within 0.1 eV of the edge, that vertical distance falls to about 0.40 eV."]}, "run_times": {"this_property": ["r²SCAN+rVV10 single point with band energies (8 atoms, 32 k-points, bands at 27 k-points): 18 s on 4 vCPUs (Intel Xeon).", "r²SCAN+rVV10 single point with band energies, 4 runs (8 atoms, 32 k-points): from 14 s (bands at 159 k-points) to 28 s (bands at 320 k-points) on 16 vCPUs (Intel Xeon), summing to 76 s.", "BoltzTraP2, band interpolation and Boltzmann transport (8 atoms, 3 bands, 400 irreducible k-points): 6 s on 4 vCPUs (AMD EPYC).", "Together these used 22 vCPU-minutes."]}}